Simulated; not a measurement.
{"formula": "Sc2Pd5Ag", "space_group": "Pbam", "property": "relaxed structure and formation energy", "method": {"name": "r²SCAN", "program": "dft", "known_error": "On alloys and other crystals with few anions or none in our tests, it missed measured formation enthalpies by 0.05 eV per atom and volumes by 1.5% on average. Its competing phases and elements may have used any of our builds. Put on one zero, their energies agreed within 0.13 meV per atom in nine of ten, but about one magnetic run in fifty ended in another state."}, "notes": ["A learned potential took the relaxation's first steps, and DFT finished it. No distortion of lower symmetry was looked for, except any that an order of spins or orbitals brings, so the crystal may be unstable against one.", "The hull is built from a list of measured and predicted phases of these elements, in the same method. Most of those were relaxed by a learned potential and then loosely by DFT, which in a few left the potential's cell as it was.", "In our tests the cohesive energies of 22 transition metals missed by 0.4 eV per atom on average, and a compound carries its elements' errors in proportion.", "The states at the Fermi level are averaged over about 0.1 eV.", "A label such as Pd1 counts that element's sites, in the structure's order.", "The formation energy is relative to hcp Sc (ferromagnetic in r²SCAN, unlike the real metal; the moments lower that metal by about 40 meV per Sc atom), fcc Pd (ferromagnetic in r²SCAN, unlike the real metal; the moments lower that metal by about 10 meV per Pd atom) and fcc Ag.", "Our list of phases has no other structure of this formula, so none was compared."], "structure": {"cell": {"a": 5.621, "b": 11.225, "c": 4.044}, "sites": [["Sc", "4g", 0.2252, 0.1322, 0], ["Pd", "2b", 0, 0, 0.5], ["Pd", "4g", 0.2357, 0.3776, 0], ["Pd", "4h", 0.0208, 0.7499, 0.5], ["Ag", "2d", 0, 0.5, 0.5]], "relaxed_in": "r²SCAN", "before_relaxation": {"source": "a calculated one from the Alexandria database", "space_group": "Pbam", "cell": {"a": 5.656, "b": 11.298, "c": 4.103}, "sites": [["Sc", "4g", 0.2255, 0.1321, 0], ["Pd", "2b", 0, 0, 0.5], ["Pd", "4g", 0.236, 0.3775, 0], ["Pd", "4h", 0.021, 0.7501, 0.5], ["Ag", "2d", 0, 0.5, 0.5]]}}, "values": {"formation_energy_eV_per_atom": -0.818, "energy_above_hull_meV_per_atom": 0, "cohesive_energy_eV_per_atom": 4.75, "band_gap_eV": 0.0, "states_at_fermi_level_per_eV_per_atom": 0.21, "unenhanced_sommerfeld_coefficient_mJ_per_K2_per_mol_of_atoms": 0.5, "density_g_per_cm3": 9.5, "volume_Å3_per_atom": 15.95, "magnetic_order": "none", "dimensions_of_bonding": 3, "is_polar": false, "nearest_neighbours_Å": {"Sc–Pd": 2.75, "Pd–Ag": 2.78}, "neighbours": {"Sc": "10 Pd at 2.75 to 2.87 Å and 2 Ag at 2.95 Å [cuboctahedron]", "Pd1": "4 Sc at 2.81 Å, 6 Pd (2 at 2.81 and 4 at 2.86 Å) and 2 Ag at 2.81 Å [cuboctahedron]", "Pd2": "4 Sc (1 at 2.75, 1 at 2.76 and 2 at 2.87 Å), 2 Ag at 2.78 Å and 6 Pd (2 at 2.83, 2 at 2.86 and 2 at 2.87 Å) [cuboctahedron]", "Pd3": "4 Sc (2 at 2.78 and 2 at 2.81 Å), 1 Ag at 2.81 Å and 7 Pd (3 at 2.81, 2 at 2.83 and 2 at 2.87 Å) [cuboctahedron]", "Ag": "8 Pd (4 at 2.78 and 4 at 2.81 Å) and 4 Sc at 2.95 Å [cuboctahedron]"}, "shortest_distances_of_other_pairs_Å": {"Sc–Sc": 3.86}, "lowest_mixture_of_other_formulas": [{"formula": "Sc2Pd5", "space_group": "Pnma", "share_of_atoms": 0.875, "formation_energy_eV_per_atom": -0.899, "structure_is_by_analogy": true}, {"formula": "Ag", "share_of_atoms": 0.125}], "energy_above_that_mixture_meV_per_atom": -31}, "notes_on_the_results": {"notes": ["The relaxed crystal is itself among the listed phases, one from Alexandria.", "No lower state came from starting with parallel spins."]}, "run_times": {"relaxation_and_ground_state": ["The learned potential PET-MAD, first guess at the structure, which DFT may not use (16 atoms): 17 s on 4 vCPUs (AMD EPYC).", "r²SCAN single point, 2 runs (16 atoms): 19 s (140 k-points, light settings) and 27 s (32 k-points, spin-polarised) on 4 vCPUs (Intel Xeon).", "r²SCAN single point, 3 runs (16 atoms): from 9 s (140 k-points, spin-polarised, light settings) to 21 s (378 k-points) on 16 vCPUs, summing to 39 s.", "r²SCAN relaxation (16 atoms, 140 k-points, 5 steps): 13 s on 16 vCPUs (AMD EPYC).", "r²SCAN single point with band energies (16 atoms, 180 k-points, bands at 170 k-points): 19 s on 16 vCPUs (AMD EPYC).", "Together these used 23 vCPU-minutes."]}}